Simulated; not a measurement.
{"formula": "W3MoSe8", "space_group": "P-6m2", "property": "Seebeck coefficient against doping and temperature", "of": {"carriers": "holes"}, "method": {"name": "Boltzmann equation at a constant relaxation time, on r²SCAN's bands with spin–orbit coupling and without rVV10", "program": "The DFT code and BoltzTraP2 26.3.1", "known_error": "In our tests on 18 doped crystals with gaps under 1 eV in r²SCAN, it missed 76 measured coefficients by 24 μV/K in the median, and nine in ten by under 100. Our checks add no k-points between the lines that a note describes, so a value can occasionally be off by several times what they show, above all where many bands cross near an edge, as in a supercell."}, "notes": ["Each mass is that of one parabolic band with as many holes and the same conductivity or Seebeck coefficient. Those are of the holes alone, and count the undoped crystal's own among them.", "The values without an axis are for grains of all orientations side by side.", "While one sign of carrier conducts, the coefficient depends on how the relaxation time changes with energy, and not on its length. The second set of values has scattering in proportion to the density of states, which in doped crystals missed measurements by more, nearly always falling short, and sometimes had the wrong sign.", "The highest power factor is sought among the dopings of 10¹⁷ to 10²¹ per cm³ that give the coefficient the carriers' own sign, and leave the Fermi level within 0.5 eV of the gap.", "Doping only moves the Fermi level in the static crystal's bands, which is crude at 10²¹ per cm³. Phonon drag and polarons are left out, and whether the crystal can be so doped or so heated isn't calculated."], "caution": "Some of these results are doubtful; see the notes after them.", "structure": {"cell": {"a": 3.301, "c": 26.27}, "sites": [["W", "1a", 0, 0, 0], ["W", "2h", "1/3", "2/3", 0.2502], ["Mo", "1b", 0, 0, 0.5], ["Se", "2g", 0, 0, 0.1868], ["Se", "2g", 0, 0, 0.3136], ["Se", "2h", "1/3", "2/3", 0.0634], ["Se", "2h", "1/3", "2/3", 0.4369]], "relaxed_in": "r²SCAN+rVV10", "starting_structure": "a calculated one from the Alexandria database"}, "values": {"net_doping_per_cm3": [1e+18, 1e+19, 1e+20, 1e+21], "seebeck_coefficient_microvolt_per_K": {"300 K": [485, 292, 144, 35], "600 K": [607, 411, 226, 69], "900 K": [479, 464, 273, 102]}, "seebeck_coefficient_with_scattering_by_density_of_states_microvolt_per_K": {"300 K": [437, 242, 71, 19], "600 K": [529, 332, 153, 38], "900 K": [515, 392, 205, 54]}, "seebeck_coefficient_by_axis_microvolt_per_K": {"a": {"300 K": [490, 296, 142, 33], "600 K": [608, 412, 226, 67], "900 K": [484, 464, 273, 100]}, "c": {"300 K": [428, 240, 181, null], "600 K": [595, 401, 224, null], "900 K": [null, null, null, null]}}, "conductivity_over_relaxation_time_1e18_per_ohm_m_s": {"300 K": [0.027, 0.27, 2.8, 29], "600 K": [0.029, 0.29, 2.9, 28], "900 K": [0.038, 0.29, 2.9, 27]}, "conductivity_over_relaxation_time_by_axis_1e18_per_ohm_m_s": {"a": {"300 K": [0.037, 0.37, 3.9, 42], "600 K": [0.04, 0.4, 4.2, 40], "900 K": [0.053, 0.41, 4.1, 38]}, "c": {"300 K": [0.0063, 0.057, 0.43, null], "600 K": [0.0053, 0.052, 0.52, null], "900 K": [null, null, null, null]}}, "undoped_seebeck_coefficient_microvolt_per_K": {"600 K": -92, "900 K": -8}, "undoped_seebeck_coefficient_with_scattering_by_density_of_states_microvolt_per_K": {"600 K": 406, "900 K": 303}, "undoped_seebeck_coefficient_by_axis_microvolt_per_K": {"a": {"600 K": -69, "900 K": 5}, "c": {"600 K": -343, "900 K": -169}}, "undoped_conductivity_over_relaxation_time_1e18_per_ohm_m_s": {"600 K": 0.00052, "900 K": 0.024}, "undoped_conductivity_over_relaxation_time_by_axis_1e18_per_ohm_m_s": {"a": {"600 K": 0.00071, "900 K": 0.033}, "c": {"600 K": 0.00013, "900 K": 0.0054}}, "undoped_carriers_of_each_sign_per_cm3": {"600 K": 8500000000000000.0, "900 K": 4.2e+17}, "fermi_level_below_the_valence_band_top_eV": {"300 K": [-0.08, -0.02, 0.08, 0.3], "600 K": [-0.22, -0.1, 0.04, 0.29], "900 K": [-0.37, -0.2, -0.01, 0.28]}, "conductivity_mass_in_electron_masses": {"300 K": [1.1, 1.1, 1.0, 0.98], "600 K": [0.99, 0.99, 0.96, 1.0], "900 K": [0.98, 0.98, 0.97, 1.1]}, "seebeck_mass_in_electron_masses": {"300 K": [0.94, 0.95, 1.2, 1.2], "600 K": [1.2, 1.2, 1.3, 1.2], "900 K": [1.3, 1.3, 1.3, 1.2]}, "highest_power_factor_over_relaxation_time_1e10_W_per_m_K2_s": {"300 K": 8.1, "600 K": 19, "900 K": 31}, "doping_at_that_power_factor_per_cm3": {"300 K": 2e+20, "600 K": 3e+20, "900 K": 5e+20}, "seebeck_coefficient_at_that_power_factor_microvolt_per_K": {"300 K": 104, "600 K": 144, "900 K": 152}, "gap_of_these_bands_eV": 0.99}, "ground_state": {"method": "r²SCAN+rVV10", "program": "dft", "energy_above_hull_meV_per_atom": 1, "magnetic_order": "none"}, "notes_on_the_results": {"notes": ["The undoped crystal's own electrons and holes change the coefficient by 10 μV/K or more up to 10¹⁸ per cm³ at 900 K, and the second set's often at heavier doping and lower temperature too. Those values hang on the gap, and on giving electrons and holes the same relaxation time. r²SCAN usually makes a gap too narrow. HSE06 gives these bands a gap of 1.31 eV.", "The bands have a gap of 0.99 eV, against a gap of 1.06 eV without spin–orbit coupling.", "The sums count the calculated bands' states within 1.2 eV of the band edges, with BoltzTraP2's limit on the Fermi function's argument (fd._FD_XMAX) set to 60. For the second set, our script finds the mean squared velocity at each energy in bins of 0.005 meV, on up to eight randomly shifted k-meshes.", "BoltzTraP2 interpolated the bands from 180 k-points that symmetry leaves distinct, and misses further points near the edges by about 2 meV. The crystal's lattice planes lie up to 26.3 Å apart, so each k-point near a band edge was put on a line of 16 across the zone, at right angles to those planes. As a check, the sums were repeated with lines of half as many, and with a Fourier series that is smoother from one line to the next, each time with other random shifts. That changes the given tables of Seebeck coefficients and conductivities by 5% or less, with a coefficient's size taken as at least 86 μV/K and at most 500. Any that it changes by over 5%, or doesn't give, is null, as is an axis's coefficient wherever its conductivity is. So is any mass or power factor that rests on one, or itself changes by over 10%, or whose best doping isn't settled.", "The undoped values hang on the gap, and the coefficient above all on the assumption that electrons and holes have the same relaxation time. At 600 and 900 K the two sets disagree even in its sign, so the bands alone don't settle it. At 600 K they hold only for a perfect crystal, since a real one's defects can outnumber so few carriers. At 300 K so few carriers cross the gap that they aren't given.", "The remaining notes are on the crystal's structure and ground state.", "The crystal's relaxation began in space group P3m1 with 12 atoms in the primitive cell, and ended within 0.03 Å of the higher symmetry of space group P-6m2.", "At its size, the gap in r²SCAN+rVV10 is typically 20 to 40% too narrow, by our tests, and can be under half the real one."]}, "run_times": {"this_property": ["r²SCAN single point, 2 runs (12 atoms): 9 s (49 k-points) and 20 s (242 k-points) on 4 vCPUs (AMD EPYC).", "r²SCAN single point with band energies, 2 runs (12 atoms, 49 k-points): 17 s (bands at 18 k-points) and 22 s (bands at 47 k-points) on 4 vCPUs (AMD EPYC).", "r²SCAN+SOC single point with band energies, 3 runs (12 atoms, 49 k-points): from 36 s (bands at 32 k-points) to 1.7 min (bands at 140 k-points) on 16 vCPUs, summing to 3.0 min.", "BoltzTraP2, band interpolation and Boltzmann transport, 3 runs (12 atoms, 24 bands): from 32 s (100 irreducible k-points) to 79 s (180 irreducible k-points) on 4 vCPUs (AMD EPYC), summing to 3.0 min.", "Together these used 64 vCPU-minutes."]}}